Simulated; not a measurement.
{"material": "Cd(0001) on LiTaO₃(10−10) (lithium niobate structure)", "family": "metal films on oxides and halides", "design": {"metal": "Cd(0001)", "substrate": "LiTaO3(10-10)"}, "interface": "Cd(0001) on LiTaO₃(10−10) (lithium niobate structure)", "metal_structure": "hcp", "model": "A clean film on a clean face, at 0 K. It is strained to a common cell with at least six of its atoms to a layer, and never to a smaller one or a multiple of that, even where the two lattices match, so it usually meets the face at many different sites. The work of adhesion is the work to part them, or twice the metal's surface energy if that is less. The contact angle follows from it by the Young–Dupré equation.", "method": "r²SCAN+rVV10 with PAW at 450 eV, in the DFT code. The learned potential PET-MAD searched for the face's reconstruction and the film's placing, and DFT relaxed the lowest that it found, with the ceramic's lower half held and the film's outer layers rigid. There is no dipole correction. Each material's crystal and surface energy, and an insulator's band edges, were calculated once beforehand, and aren't among this design's timed runs.", "check_against_measurements": {"summary": "The work of adhesion was compared with published wetting, mostly read at second hand (Harding 1970, Ogino 1973, Li 1992, Gladkikh 2015, and others). Nearly all is of liquid drops, whose works were divided by 0.78, the median ratio of the liquids' measured tensions to the calculated surface energies. On 46 pairs, changes were 0.73 J/m² off, against 0.84 for predicting none, but changes of substrate alone were no better than predicting none, and Fe, Co and Ni on silica came out about 1 J/m² too low. So the least change is supported only for a change of metal. A single contact angle, fitted to all pairs, does better, at 0.60. Pairs that reacted in the laboratory were left out, though some are allowed here, such as Ti on MgO. The angle was not scored, and the height and the barrier are unchecked. Three pairs that were found later, on Y₂O₃ and BaTiO₃, were missed by 0.4 to 0.6 J/m², and leave those figures nearly as they are. Only 16 of the listed crystals were compared, so the rest are unchecked, as are films of Sb, Bi and compounds.", "properties": {"work of adhesion": {"bar": "missed, with an error in a change of 0.73 J/m² where at most 0.45 was allowed, and 73% of signs right where 80% were needed", "least_change_taken_as_resolved": "0.8 J/m²"}}, "failed": {"a work of adhesion's change between two substrates": "an error in a change of 0.68 J/m², against a bar of 0.45 and 0.60 for predicting no change"}}, "warnings": ["A barrier below about 1 eV may be no barrier at all, since r²SCAN's Fermi level stops near its own conduction edge, which lies up to 0.8 eV below HSE06's.", "There is no Hubbard U, and no spin unless the metal is a magnet, so electrons that pass to the oxide's cations are poorly described."], "work_of_adhesion_J_per_m2": 0.33, "work_to_part_J_per_m2": 0.33, "work_to_part_before_sides_relax_J_per_m2": 0.36, "work_to_part_by_PET_MAD_J_per_m2": 0.17, "given_back_as_sides_relax_J_per_m2": {"film": 0.01, "ceramic": 0.02}, "contact_angle_degrees": 106, "metal_surface_energy_J_per_m2": 0.46, "ceramic_surface_energy_mean_of_both_faces_J_per_m2": 1.66, "first_layer_above_highest_ceramic_atom_angstrom": 2.56, "first_layer_to_nearest_ceramic_atom": {"Cd–O": {"least_angstrom": 2.57, "mean_angstrom": 3.36, "film_atoms": 18, "film_atoms_near_the_least": 4, "near_means_within_angstrom": 0.35}, "Cd–Li": {"least_angstrom": 3.31, "mean_angstrom": 3.88, "film_atoms": 18, "film_atoms_near_the_least": 7, "near_means_within_angstrom": 0.35}, "Cd–Ta": {"least_angstrom": 3.83, "mean_angstrom": 4.43, "film_atoms": 18, "film_atoms_near_the_least": 7, "near_means_within_angstrom": 0.35}}, "in_the_top_angstrom_of_a_cell_of_the_bare_face": "4 O and 2 Li", "area_angstrom2": 140.8, "film_principal_strains": [0.0302, -0.0052], "angle_as_laid_between_film_shortest_in_plane_bond_and_face_shortest_repeat_degrees": 30.9, "k_mesh": [5, 1, 1], "electron_barrier_with_HSE06_edges_eV": 0.79, "ceramic_HSE06_gap_on_its_mesh_eV": 5.48, "barrier_range_over_the_middle_atoms_eV": 1.15, "barrier_definition": "The bulk's HSE06 conduction edge, lined up on the electrostatic potential at the slab's middle atoms, less the slab's r²SCAN+rVV10 Fermi level. The range is the span of those atoms' line-ups. That span is between single sites of a thin, relaxed slab, and isn't the mean's error. In 173 test designs the innermost atoms alone moved the mean by at most about 0.25 eV.", "bulk_HSE06_and_r2SCAN_edges_seconds_on_16_CPUs": 25, "crystals": ["LiTaO₃ is indexed in R3c, with a = 5.116 Å, c = 13.763 Å, as DFT relaxed it. It started from the Crystallography Open Database's entry 2101846, which PET-MAD relaxed first."], "structure_relaxed_by_PET_MAD": {"cell_angstrom": [[-1.782, 4.795, 0.0], [-25.801, -9.59, 0.0], [0.0, 0.0, 31.534]], "elements": ["O", "O", "O", "O", "O", "O", "O", "O", "Li", "Li", "Li", "Li", "Ta", "Ta", "Ta", "Ta", "O", "O", "O", "O", "O", "O", "O", "O", "O", "O", "O", "O", "Li", "Li", "Li", "Li", "Ta", "Ta", "Ta", "Ta", "O", "O", "O", "O", "O", "O", "O", "O", "O", "O", "O", "O", "Li", "Li", "Li", "Li", "Ta", "Ta", "Ta", "Ta", "O", "O", "O", "O", "O", "O", "O", "O", "O", "O", "O", "O", "Li", "Li", "Li", "Li", "Ta", "Ta", "Ta", "Ta", "O", "O", "O", "O", "O", "O", "O", "O", "O", "O", "O", "O", "Li", "Li", "Li", "Li", "Ta", "Ta", "Ta", "Ta", "O", "O", "O", "O", "O", "O", "O", "O", "O", "O", "O", "O", "Li", "Li", "Li", "Li", "Ta", "Ta", "Ta", "Ta", "O", "O", "O", "O", "Cd", "Cd", "Cd", "Cd", "Cd", "Cd", "Cd", "Cd", "Cd", "Cd", "Cd", "Cd", "Cd", "Cd", "Cd", "Cd", "Cd", "Cd", "Cd", "Cd", "Cd", "Cd", "Cd", "Cd", "Cd", "Cd", "Cd", "Cd", "Cd", "Cd", "Cd", "Cd", "Cd", "Cd", "Cd", "Cd", "Cd", "Cd", "Cd", "Cd", "Cd", "Cd", "Cd", "Cd", "Cd", "Cd", "Cd", "Cd", "Cd", "Cd", "Cd", "Cd", "Cd", "Cd", "Cd", "Cd", "Cd", "Cd", "Cd", "Cd", "Cd", "Cd", "Cd", "Cd", "Cd", "Cd", "Cd", "Cd", "Cd", "Cd", "Cd", "Cd"], "positions_angstrom": [[-14.288, -0.324, 5.5], [-27.188, -5.12, 5.5], [-6.363, -1.895, 5.5], [-19.264, -6.69, 5.5], [-5.072, 1.772, 6.428], [-17.973, -3.023, 6.428], [-10.917, -2.257, 6.429], [-23.818, -7.052, 6.429], [-4.537, -1.643, 6.149], [-17.438, -6.438, 6.149], [-12.741, 0.679, 6.149], [-25.642, -4.116, 6.149], [-8.908, 1.935, 6.781], [-21.809, -2.86, 6.781], [-0.813, -0.092, 6.781], [-13.714, -4.887, 6.781], [-9.426, 0.166, 6.499], [-22.327, -4.629, 6.499], [-2.361, 0.91, 6.499], [-15.262, -3.885, 6.499], [-8.408, -1.944, 7.792], [-21.309, -6.739, 7.792], [-2.968, 3.173, 7.793], [-15.869, -1.622, 7.793], [-12.737, -3.861, 8.012], [-25.638, -8.656, 8.012], [-7.499, 1.798, 8.012], [-20.4, -2.998, 8.012], [-1.18, 2.362, 8.211], [-14.081, -2.434, 8.211], [-7.583, -0.162, 8.21], [-20.484, -4.957, 8.21], [-3.961, 1.321, 7.727], [-16.862, -3.474, 7.727], [-10.369, -1.19, 7.727], [-23.27, -5.986, 7.727], [-4.291, -0.567, 7.999], [-17.191, -5.362, 7.999], [-11.852, 0.025, 8.0], [-24.752, -4.77, 8.0], [-5.011, 1.967, 9.244], [-17.911, -2.828, 9.244], [-10.742, -2.364, 9.244], [-23.642, -7.16, 9.244], [-9.138, 0.026, 9.415], [-22.039, -4.769, 9.415], [-2.234, 1.204, 9.415], [-15.135, -3.591, 9.415], [-8.635, -3.21, 9.463], [-21.536, -8.005, 9.463], [-2.185, -0.812, 9.463], [-15.085, -5.607, 9.463], [-13.212, 0.546, 9.463], [-26.113, -4.249, 9.463], [-4.98, -1.851, 9.463], [-17.88, -6.646, 9.463], [-13.529, -1.327, 9.662], [-26.43, -6.122, 9.662], [-6.443, -0.639, 9.662], [-19.344, -5.434, 9.662], [-12.729, -3.639, 10.784], [-25.623, -8.42, 10.778], [-7.341, 1.63, 10.783], [-20.244, -3.163, 10.782], [-3.999, -0.811, 10.859], [-16.898, -5.61, 10.856], [-11.788, 0.401, 10.856], [-24.691, -4.392, 10.858], [-5.14, 0.781, 10.688], [-18.066, -4.024, 10.705], [-11.622, -1.55, 10.693], [-24.546, -6.357, 10.701], [-8.072, -0.261, 10.872], [-20.97, -5.05, 10.871], [-1.608, 2.119, 10.872], [-14.515, -2.677, 10.872], [-8.396, -2.155, 11.116], [-21.309, -6.946, 11.108], [-3.089, 3.349, 11.1], [-16.012, -1.47, 11.115], [-9.202, 0.38, 12.349], [-22.106, -4.416, 12.339], [-2.043, 0.899, 12.348], [-14.962, -3.903, 12.342], [-13.611, -1.437, 12.378], [-26.491, -6.215, 12.356], [-6.584, -0.615, 12.387], [-19.453, -5.401, 12.353], [-1.939, 4.775, 12.243], [-14.853, -0.019, 12.287], [-6.611, -2.49, 12.238], [-19.491, -7.283, 12.265], [-4.444, 3.772, 12.544], [-17.371, -1.019, 12.557], [-9.15, -3.386, 12.559], [-22.048, -8.16, 12.549], [-5.164, 1.893, 12.517], [-18.166, -2.867, 12.608], [-10.928, -2.437, 12.528], [-23.858, -7.3, 12.62], [-4.027, -0.477, 13.924], [-16.948, -5.22, 13.934], [-11.612, 0.093, 13.925], [-24.453, -4.69, 13.939], [-8.473, -2.268, 13.801], [-21.337, -7.048, 13.78], [-3.2, 3.386, 13.789], [-16.112, -1.409, 13.789], [-8.399, -0.415, 14.075], [-21.412, -5.202, 14.071], [-1.996, 2.001, 14.089], [-14.913, -2.832, 14.067], [-12.23, -1.638, 13.567], [-25.146, -6.383, 13.597], [-5.616, 0.423, 13.55], [-18.58, -4.376, 13.598], [-12.979, -2.75, 14.807], [-25.991, -7.293, 14.925], [-6.836, 0.739, 14.863], [-19.882, -4.157, 14.861], [-28.685, -4.524, 17.721], [-28.123, -1.608, 17.29], [-31.624, -5.525, 17.701], [-31.06, -2.617, 17.642], [-34.504, -6.501, 17.785], [-33.987, -3.615, 17.193], [-37.395, -7.478, 17.525], [-36.837, -4.588, 17.805], [-40.247, -8.492, 17.053], [-39.734, -5.574, 17.786], [-43.056, -9.618, 17.596], [-42.536, -6.637, 17.748], [-45.903, -10.791, 17.831], [-45.36, -7.8, 17.785], [-48.721, -11.92, 17.479], [-48.139, -8.924, 17.185], [-51.583, -13.052, 17.735], [-51.02, -10.074, 17.678], [-30.473, -4.077, 20.485], [-29.915, -1.157, 20.506], [-33.345, -5.104, 20.44], [-32.803, -2.209, 20.469], [-36.231, -6.175, 20.528], [-35.656, -3.245, 20.502], [-39.102, -7.241, 20.456], [-38.565, -4.294, 20.491], [-41.939, -8.297, 20.462], [-41.42, -5.353, 20.485], [-44.811, -9.372, 20.536], [-44.269, -6.424, 20.487], [-47.703, -10.45, 20.408], [-47.158, -7.534, 20.512], [-50.526, -11.536, 20.478], [-49.994, -8.594, 20.422], [-27.604, -3.006, 20.359], [-52.861, -9.688, 20.513], [-28.744, -4.35, 23.249], [-28.202, -1.42, 23.249], [-31.61, -5.416, 23.249], [-31.068, -2.486, 23.249], [-34.477, -6.482, 23.249], [-33.935, -3.551, 23.249], [-37.344, -7.547, 23.249], [-36.802, -4.617, 23.249], [-40.211, -8.613, 23.249], [-39.669, -5.682, 23.249], [-43.078, -9.678, 23.249], [-42.536, -6.748, 23.249], [-45.945, -10.744, 23.249], [-45.402, -7.814, 23.249], [-48.812, -11.81, 23.249], [-48.269, -8.879, 23.249], [-51.678, -12.875, 23.249], [-51.136, -9.945, 23.249], [-30.474, -4.084, 26.034], [-29.932, -1.154, 26.034], [-33.341, -5.15, 26.034], [-32.799, -2.219, 26.034], [-36.208, -6.215, 26.034], [-35.666, -3.285, 26.034], [-39.075, -7.281, 26.034], [-38.532, -4.35, 26.034], [-41.941, -8.346, 26.034], [-41.399, -5.416, 26.034], [-44.808, -9.412, 26.034], [-44.266, -6.482, 26.034], [-47.675, -10.478, 26.034], [-47.133, -7.547, 26.034], [-50.542, -11.543, 26.034], [-50.0, -8.613, 26.034], [-27.607, -3.018, 26.034], [-52.866, -9.678, 26.034]]}, "structure_relaxed_by_DFT": {"cell_angstrom": [[-1.782, 4.795, 0.0], [-25.801, -9.59, 0.0], [0.0, 0.0, 31.534]], "elements": ["O", "O", "O", "O", "O", "O", "O", "O", "Li", "Li", "Li", "Li", "Ta", "Ta", "Ta", "Ta", "O", "O", "O", "O", "O", "O", "O", "O", "O", "O", "O", "O", "Li", "Li", "Li", "Li", "Ta", "Ta", "Ta", "Ta", "O", "O", "O", "O", "O", "O", "O", "O", "O", "O", "O", "O", "Li", "Li", "Li", "Li", "Ta", "Ta", "Ta", "Ta", "O", "O", "O", "O", "O", "O", "O", "O", "O", "O", "O", "O", "Li", "Li", "Li", "Li", "Ta", "Ta", "Ta", "Ta", "O", "O", "O", "O", "O", "O", "O", "O", "O", "O", "O", "O", "Li", "Li", "Li", "Li", "Ta", "Ta", "Ta", "Ta", "O", "O", "O", "O", "O", "O", "O", "O", "O", "O", "O", "O", "Li", "Li", "Li", "Li", "Ta", "Ta", "Ta", "Ta", "O", "O", "O", "O", "Cd", "Cd", "Cd", "Cd", "Cd", "Cd", "Cd", "Cd", "Cd", "Cd", "Cd", "Cd", "Cd", "Cd", "Cd", "Cd", "Cd", "Cd", "Cd", "Cd", "Cd", "Cd", "Cd", "Cd", "Cd", "Cd", "Cd", "Cd", "Cd", "Cd", "Cd", "Cd", "Cd", "Cd", "Cd", "Cd", "Cd", "Cd", "Cd", "Cd", "Cd", "Cd", "Cd", "Cd", "Cd", "Cd", "Cd", "Cd", "Cd", "Cd", "Cd", "Cd", "Cd", "Cd", "Cd", "Cd", "Cd", "Cd", "Cd", "Cd", "Cd", "Cd", "Cd", "Cd", "Cd", "Cd", "Cd", "Cd", "Cd", "Cd", "Cd", "Cd"], "positions_angstrom": [[-14.288, -0.324, 5.5], [-27.188, -5.12, 5.5], [-6.363, -1.895, 5.5], [-19.264, -6.69, 5.5], [-5.072, 1.772, 6.428], [-17.973, -3.023, 6.428], [-10.917, -2.257, 6.429], [-23.818, -7.052, 6.429], [-4.537, -1.643, 6.149], [-17.438, -6.438, 6.149], [-12.741, 0.679, 6.149], [-25.642, -4.116, 6.149], [-8.908, 1.935, 6.781], [-21.809, -2.86, 6.781], [-0.813, -0.092, 6.781], [-13.714, -4.887, 6.781], [-9.426, 0.166, 6.499], [-22.327, -4.629, 6.499], [-2.361, 0.91, 6.499], [-15.262, -3.885, 6.499], [-8.408, -1.944, 7.792], [-21.309, -6.739, 7.792], [-2.968, 3.173, 7.793], [-15.869, -1.622, 7.793], [-12.737, -3.861, 8.012], [-25.638, -8.656, 8.012], [-7.499, 1.798, 8.012], [-20.4, -2.998, 8.012], [-1.18, 2.362, 8.211], [-14.081, -2.434, 8.211], [-7.583, -0.162, 8.21], [-20.484, -4.957, 8.21], [-3.961, 1.321, 7.727], [-16.862, -3.474, 7.727], [-10.369, -1.19, 7.727], [-23.27, -5.986, 7.727], [-4.291, -0.567, 7.999], [-17.191, -5.362, 7.999], [-11.852, 0.025, 8.0], [-24.752, -4.77, 8.0], [-5.011, 1.967, 9.244], [-17.911, -2.828, 9.244], [-10.742, -2.364, 9.244], [-23.642, -7.16, 9.244], [-9.138, 0.026, 9.415], [-22.039, -4.769, 9.415], [-2.234, 1.204, 9.415], [-15.135, -3.591, 9.415], [-8.635, -3.21, 9.463], [-21.536, -8.005, 9.463], [-2.185, -0.812, 9.463], [-15.085, -5.607, 9.463], [-13.212, 0.546, 9.463], [-26.113, -4.249, 9.463], [-4.98, -1.851, 9.463], [-17.88, -6.646, 9.463], [-13.529, -1.327, 9.662], [-26.43, -6.122, 9.662], [-6.443, -0.639, 9.662], [-19.344, -5.434, 9.662], [-12.728, -3.642, 10.776], [-25.626, -8.431, 10.772], [-7.342, 1.633, 10.773], [-20.247, -3.16, 10.774], [-3.982, -0.812, 10.823], [-16.881, -5.608, 10.819], [-11.776, 0.411, 10.82], [-24.677, -4.384, 10.819], [-5.173, 0.762, 10.7], [-18.08, -4.035, 10.718], [-11.65, -1.557, 10.706], [-24.565, -6.358, 10.708], [-8.081, -0.275, 10.89], [-20.977, -5.066, 10.887], [-1.624, 2.119, 10.892], [-14.53, -2.674, 10.89], [-8.388, -2.163, 11.083], [-21.292, -6.956, 11.077], [-3.09, 3.355, 11.074], [-16.006, -1.456, 11.083], [-9.224, 0.357, 12.326], [-22.128, -4.447, 12.322], [-2.082, 0.895, 12.323], [-14.994, -3.9, 12.322], [-13.557, -1.425, 12.31], [-26.445, -6.212, 12.295], [-6.528, -0.591, 12.309], [-19.414, -5.376, 12.3], [-1.932, 4.77, 12.335], [-14.838, -0.011, 12.393], [-6.592, -2.487, 12.338], [-19.47, -7.279, 12.375], [-4.45, 3.763, 12.551], [-17.372, -1.028, 12.557], [-9.153, -3.382, 12.558], [-22.048, -8.162, 12.55], [-5.142, 1.889, 12.513], [-18.103, -2.888, 12.558], [-10.902, -2.406, 12.51], [-23.814, -7.239, 12.554], [-4.038, -0.53, 13.904], [-16.957, -5.288, 13.9], [-11.647, 0.126, 13.891], [-24.507, -4.656, 13.905], [-8.383, -2.26, 13.736], [-21.255, -7.05, 13.723], [-3.13, 3.434, 13.728], [-16.046, -1.365, 13.728], [-8.448, -0.438, 14.275], [-21.435, -5.225, 14.2], [-2.034, 1.995, 14.292], [-14.948, -2.852, 14.218], [-12.231, -1.645, 13.558], [-25.134, -6.403, 13.568], [-5.627, 0.42, 13.547], [-18.578, -4.366, 13.584], [-13.015, -2.841, 14.67], [-25.957, -7.462, 14.768], [-6.937, 0.76, 14.739], [-19.955, -4.06, 14.715], [-28.743, -4.377, 17.36], [-28.205, -1.428, 17.358], [-31.625, -5.431, 17.293], [-31.086, -2.504, 17.344], [-34.5, -6.471, 17.418], [-33.97, -3.543, 17.202], [-37.363, -7.495, 17.259], [-36.83, -4.584, 17.465], [-40.22, -8.554, 17.067], [-39.689, -5.61, 17.425], [-43.067, -9.631, 17.283], [-42.534, -6.677, 17.458], [-45.911, -10.728, 17.425], [-45.375, -7.778, 17.371], [-48.781, -11.804, 17.281], [-48.229, -8.852, 17.194], [-51.662, -12.89, 17.331], [-51.117, -9.944, 17.282], [-30.484, -4.071, 20.12], [-29.931, -1.146, 20.149], [-33.34, -5.113, 20.099], [-32.798, -2.194, 20.117], [-36.216, -6.195, 20.154], [-35.652, -3.254, 20.143], [-39.089, -7.265, 20.105], [-38.547, -4.319, 20.117], [-41.935, -8.325, 20.122], [-41.408, -5.383, 20.156], [-44.807, -9.389, 20.134], [-44.275, -6.453, 20.112], [-47.685, -10.464, 20.103], [-47.147, -7.542, 20.128], [-50.529, -11.529, 20.1], [-50.0, -8.605, 20.105], [-27.599, -3.012, 20.078], [-52.85, -9.668, 20.142], [-28.737, -4.356, 22.834], [-28.195, -1.426, 22.834], [-31.604, -5.422, 22.834], [-31.062, -2.491, 22.834], [-34.471, -6.487, 22.834], [-33.929, -3.557, 22.834], [-37.338, -7.553, 22.834], [-36.796, -4.622, 22.834], [-40.205, -8.618, 22.834], [-39.662, -5.688, 22.834], [-43.072, -9.684, 22.834], [-42.529, -6.754, 22.834], [-45.938, -10.75, 22.834], [-45.396, -7.819, 22.834], [-48.805, -11.815, 22.834], [-48.263, -8.885, 22.834], [-51.672, -12.881, 22.834], [-51.13, -9.95, 22.834], [-30.468, -4.09, 25.619], [-29.926, -1.159, 25.619], [-33.335, -5.155, 25.619], [-32.792, -2.225, 25.619], [-36.202, -6.221, 25.619], [-35.659, -3.29, 25.619], [-39.068, -7.286, 25.619], [-38.526, -4.356, 25.619], [-41.935, -8.352, 25.619], [-41.393, -5.422, 25.619], [-44.802, -9.418, 25.619], [-44.26, -6.487, 25.619], [-47.669, -10.483, 25.619], [-47.126, -7.553, 25.619], [-50.536, -11.549, 25.619], [-49.993, -8.618, 25.619], [-27.601, -3.024, 25.619], [-52.86, -9.684, 25.619]]}, "run_times": ["search of a film's placings with PET-MAD (192 atoms): 219 s on 16 vCPUs (AMD EPYC).", "r²SCAN+rVV10 relaxation of a slab, 5 runs (72 to 192 atoms): 167 to 1,394 s each on 16 vCPUs (AMD EPYC).", "r²SCAN+rVV10 levels of a slab (192 atoms): 190 s on 16 vCPUs (AMD EPYC)."]}